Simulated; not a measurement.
{"formula": "RbLi4Ag3Cl12", "space_group": "Im-3", "property": "relaxed structure and formation energy", "method": {"name": "r²SCAN", "program": "dft", "known_error": "On oxides and halides in our tests, it missed measured formation enthalpies by 0.07 eV per atom and volumes by 1% on average. Its competing phases and elements may have used any of our builds. Put on one zero, their energies agreed within 0.13 meV per atom in nine of ten, but about one magnetic run in fifty ended in another state."}, "notes": ["A learned potential took the relaxation's first steps, and DFT finished it. No distortion of lower symmetry was looked for, except any that an order of spins or orbitals brings, so the crystal may be unstable against one.", "The hull is built from a list of measured and predicted phases of these elements, in the same method. Most of those were relaxed by a learned potential and then loosely by DFT, which in a few left the potential's cell as it was.", "In our tests the cohesive energies of 22 transition metals missed by 0.4 eV per atom on average, and a compound carries its elements' errors in proportion.", "The states at the Fermi level are averaged over about 0.1 eV.", "The formation energy is relative to bcc Rb, bcc Li, fcc Ag and Cl₂ molecules.", "Our list of phases has no other structure of this formula, so none was compared.", "Without a U, r²SCAN can turn an insulating oxide or halide with moments into a metal.", "r²SCAN can give a metal moments that are too large, or that the real one lacks, and can choose the wrong order."], "caution": "Some of these results are doubtful; see the notes after them.", "values": {"formation_energy_eV_per_atom": -1.296, "energy_above_hull_meV_per_atom": 24, "cohesive_energy_eV_per_atom": 2.86, "band_gap_eV": 0.0, "states_at_fermi_level_per_eV_per_atom": 0.74, "unenhanced_sommerfeld_coefficient_mJ_per_K2_per_mol_of_atoms": 1.75, "density_g_per_cm3": 3.31, "volume_Å3_per_atom": 21.63, "magnetic_order": "ferromagnetic", "kind_of_order_is_decided_in_this_method": false, "net_moment_μB_per_formula_unit": 2.0, "dimensions_of_bonding": 3, "is_polar": false, "nearest_neighbours_Å": {"Ag–Cl": 2.42, "Li–Cl": 2.57, "Rb–Cl": 3.45}, "neighbours": {"Rb": "12 Cl at 3.45 Å [RbCl₁₂ icosahedron]", "Li": "6 Cl at 2.57 Å [LiCl₆ octahedron]", "Ag": "4 Cl at 2.42 Å [AgCl₄ square]", "Cl": "1 Ag at 2.42 Å, 2 Li at 2.57 Å and 1 Rb at 3.45 Å"}, "lowest_mixture_of_other_formulas": [{"formula": "LiCl", "space_group": "Fm-3m", "share_of_atoms": 0.4, "formation_energy_eV_per_atom": -2.071, "structure_is_from": "the Materials Project"}, {"formula": "Ag3Cl5", "space_group": "C2/m", "share_of_atoms": 0.267, "formation_energy_eV_per_atom": -0.584, "structure_is_by_analogy": true}, {"formula": "RbAgCl3", "space_group": "Pm-3m", "share_of_atoms": 0.25, "formation_energy_eV_per_atom": -1.307, "structure_is_by_analogy": true}, {"formula": "Cl2", "space_group": "Cmce", "share_of_atoms": 0.083, "formation_energy_eV_per_atom": -0.108, "structure_is_from": "the Materials Project"}], "energy_above_that_mixture_meV_per_atom": 24}, "structure": {"cell": {"a": 9.529}, "sites": [["Rb", "2a", 0, 0, 0], ["Li", "8c", 0.25, 0.25, 0.25], ["Ag", "6b", 0, 0.5, 0.5], ["Cl", "24g", 0, 0.1756, 0.317]], "relaxed_in": "r²SCAN", "before_relaxation": {"source": "a calculated one from the Alexandria database", "space_group": "Im-3", "cell": {"a": 9.662}, "sites": [["Rb", "2a", 0, 0, 0], ["Li", "8c", 0.25, 0.25, 0.25], ["Ag", "6b", 0, 0.5, 0.5], ["Cl", "24g", 0, 0.1744, 0.3171]]}}, "notes_on_the_results": {"notes": ["Through its 6 Cl, Li shares corners with 6 Li (Li–Cl–Li 136°) and 6 Ag. Through its 4 Cl, Ag shares corners with 8 Li. That count leaves out Rb.", "The magnetic order is undecided, since the lowest states are too close to rank with confidence.", "Its Fermi level lies less than 0.1 eV above a gap of about 0.9 eV, with 2 electrons between them for every 20 atoms, and less than 0.1 eV below a gap of about 0.4 eV, with 1 hole between them for every 20 atoms."]}, "run_times": {"relaxation_and_ground_state": ["The learned potential PET-MAD, first guess at the structure, which DFT may not use (20 atoms): 13 s on 4 vCPUs (AMD EPYC).", "r²SCAN single point, 3 runs (20 atoms): from 10 s (4×4×4 k-mesh, light settings) to 28 s (3×3×3 k-mesh, spin-polarised) on 4 vCPUs (Intel Xeon), summing to 55 s.", "r²SCAN single point, 6 runs (spin-polarised): from 5 s (20 atoms, 4×4×4 k-mesh, light settings) to 16 s (20 atoms, 6×6×6 k-mesh) on 16 vCPUs, summing to 67 s.", "r²SCAN relaxation (20 atoms, 5×5×5 k-mesh, spin-polarised, 5 steps): 7 s on 16 vCPUs (AMD EPYC).", "r²SCAN single point with band energies, 2 runs (20 atoms, 6×6×6 k-mesh, spin-polarised): 31 s (bands at 13 k-points) and 33 s (bands at 35 k-points) on 16 vCPUs (Intel Xeon).", "Together these used 41 vCPU-minutes."]}}